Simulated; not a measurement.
{"formula": "Sr3YIrO6", "space_group": "R-3c", "property": "electronic permittivity and Born charges", "method": {"name": "HSE06 perturbation theory, with the ions held, on the structure from r²SCAN", "program": "dft", "known_error": "In our tests of HSE06 on 19 crystals without moments, the electronic permittivity was typically 2% from the measured one, and at worst 35% too low."}, "notes": ["The indices and the reflectance, at normal incidence, hold well below the gap and above the vibrations, and the polarisability is by Clausius and Mossotti's relation. A single permittivity is a mean over directions, and the single index and the reflectance follow from the mean electronic permittivity. The principal indices are listed lowest first, and the birefringence is their spread.", "Tensors have x along a and y in the plane of a and b, and a Born tensor is that of the atom at its site's listed position, with a row for each direction of the field.", "The structure's stability wasn't tested in HSE06.", "The values leave out spin–orbit coupling.", "The remaining notes are on the crystal's structure and ground state.", "In our tests on compounds of Rh, Ir, Pd, Pt or Au with oxygen or a halogen, the gap in r²SCAN was typically 30 to 50% narrower than HSE06's, which may itself be too wide.", "With spin–orbit coupling a gap in r²SCAN is usually too narrow, so it needn't be nearer the real one than the gap without."], "structure": {"cell": {"a": 9.774, "c": 11.408}, "sites": [["Sr", "18e", 0.369, 0, 0.25], ["Y", "6a", 0, 0, 0.25], ["Ir", "6b", 0, 0, 0], ["O", "36f", 0.0224, 0.1793, 0.3869]], "relaxed_in": "r²SCAN", "starting_structure": "a guess, made by putting other elements into another crystal's structure, and relaxing or resizing it with learned potentials"}, "values": {"electronic_permittivity": 4.12, "refractive_index": 2.03, "principal_refractive_indices": [1.972, 1.972, 2.143], "birefringence": 0.171, "reflectance_below_the_gap": 0.116, "electronic_polarisability_Å3_per_formula_unit": 19.2, "electronic_permittivity_tensor": [[3.89, 0, 0], [0, 3.89, 0], [0, 0, 4.59]], "born_charges_e": [{"site": "Sr", "mean": 2.65, "tensor": [[2.67, 0, 0], [0, 2.93, 0.35], [0, 0.28, 2.34]]}, {"site": "Y", "mean": 3.57, "tensor": [[2.34, 0, 0], [0, 2.34, 0], [0, 0, 6.03]]}, {"site": "Ir", "mean": 1.1, "tensor": [[1.07, -0.02, 0], [0.02, 1.07, 0], [0, 0, 1.16]]}, {"site": "O", "mean": -2.1, "tensor": [[-1.66, 0.41, -0.18], [0.34, -2.27, 0.36], [-0.22, 0.42, -2.37]]}]}, "ground_state": {"method": "r²SCAN", "program": "dft", "energy_above_hull_meV_per_atom": 0, "magnetic_order": "none"}, "run_times": {"this_property": ["HSE06 single point (22 atoms, 3×3×3 k-mesh): 22 s on 16 vCPUs (AMD EPYC).", "HSE06 DFPT permittivity and Born charges with their ground state (22 atoms, 3×3×3 k-mesh, further k-points of its own for the field's response): 59 s on 32 vCPUs (AMD EPYC).", "Together these used 37 vCPU-minutes."]}}